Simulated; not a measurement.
{"step": "MoF5* + H* → MoF4* + HF*", "face": "Mo₅Si₃(110)", "about": "Part of a network of reactions for the thermal atomic layer deposition of Mo5Si3 on itself. The slab was cut from the crystal at rev-vdW-DF2's lattice (a = 9.661, c = 4.905 Å), and is 6.8 Å thick, with its lowest 39% of atoms held and Si outermost. In rev-vdW-DF2 it had the lowest surface energy of 18 endings of 3 low-index faces that aren't polar, each in its smallest cell, at chemical potentials midway between those of the film's equilibria with its two neighbouring solids. In rev-vdW-DF2's tests of this slab with Cl, CO and an adatom, a finer k-mesh than the energies' moved an energy of adsorption by up to 0.01 eV (0.7%), a wider cell (where the site was the same) by 0.010 eV (0.5%), and more held layers by 0.11 eV (5.8%), where the percentages are of those energies' mean size.", "method": "Plane-wave PAW DFT in our DFT code. rev-vdW-DF2 made the structures and vibrations, from starts that learned potentials proposed, and r²SCAN+rVV10, optB88-vdW and RPBE are single points on those structures. optB88-vdW is close kin to rev-vdW-DF2, so their agreement shows little, and RPBE has no dispersion, so it binds large fragments too weakly. A star marks what is adsorbed. Each fragment is alone in its cell on a clean face, where a film that grows is crowded and rough. Energies are electronic, with no zero-point energy unless they say so. The slab is Mo30Si24, with its lowest 21 atoms held, in a cell of 1.01 nm² by 22.5 Å, with a dipole correction. Its k-mesh is 2×2 shifted for structures and 3×3 for energies, which are extrapolated from a Gaussian smearing of 0.2 eV. Each energy had a search for lower electronic states. rev-vdW-DF2's also tested for a magnet, and the other methods have spin only where it found one. Wavenumbers are with the slab held still, so by the reduced mass the stretch of a bond to one of its atoms is too low, by up to about half where that atom is much the lighter. Reactants and products are each at their lowest found, and apart, from runs that aren't among those timed here. For a metal complex that any cycle doses, a whole silane, H2, O2, O3 and N2O, that is only among the forms in which it lands from the gas. Atoms count as bonded within 1.22 times the sum of their covalent radii plus 0.1 Å, and hollows of different stacking aren't told apart.", "search": "The learned potential PET-MAD began 36 scans and 80 guesses with the bonds half made, and refined the lowest, which it also tried at 24 other places. Another learned potential climbed from 32 copies of the lowest tops. DFT tried 3 of the lowest paths, and a lower one may exist. Moves between sites and conformers are taken to be faster than the step. One calculator jumped between all these structures, which is the likely cause of any warning on its trajectory's energy.", "known_errors": ["Against 15 barriers of small molecules on Ru, Rh, Ir and NiAl, derived from measurements (three are those of functionals that match molecular beams, one of them RPBE), the mean absolute error was 0.41 eV (46% of the mean size) in rev-vdW-DF2, 0.50 (55%) in r²SCAN+rVV10, 0.35 (39%) in optB88-vdW and 0.16 (18%) in RPBE. On average rev-vdW-DF2 put the 7 from the gas 0.56 eV (77%) too low, the 5 splittings on the surface 0.29 eV (31%) too low and the 3 recombinations 0.28 eV (22%) too high. In rev-vdW-DF2, 29 differences between them of over 0.2 eV (0.87 on average) were 58% off, and 86% had the right sign. So rev-vdW-DF2 missed our pass mark (0.2 eV and 25%, with differences under 50% off and 85% right in sign). RPBE met it. Trends between faces are barely tested. No measured case had a halogen, a precursor or a large ligand, or was on Mo or a silicide.", "In all 26 whole reactions that were checked against tabulated enthalpies (of metal halides, carbonyls and RuO₄), all four methods put the way from the gaseous precursor to the film too far uphill, by a mean 1.6 to 1.9 eV a molecule (47% to 57% of the mean size). Their spread doesn't show this error, and how it's shared among the steps is unknown.", "A random 162 steps were searched again on PET-MAD alone, about three times as hard and from another seed. In rev-vdW-DF2 its top was over 0.1 eV lower (about 14% of a typical barrier) in 24, and that much higher in 11. Only 10 of the lower ones were converged saddles that lead to the products, and those were at most 0.5 eV lower.", "As a test of the program alone, VASP made r²SCAN+rVV10 single points on the same structures for 1099 steps of smaller fragments without spin. Its barriers differed from our DFT code's by a mean 0.004 eV (0.6% of their mean size), and by at most 0.03."], "outcome": "The top is a saddle that was converged on DFT's forces, with a negative curvature along its mode. DFT relaxations from its two sides gave the structures before and after it. Those could stop at 0.05 eV/Å, so either may be a shelf and no true minimum.", "top_above_the_reactants_eV": {"r²SCAN+rVV10": 2.6, "optB88-vdW": 2.34}, "reaction_energy_eV": {"rev-vdW-DF2": 1.32, "r²SCAN+rVV10": 1.58, "optB88-vdW": 1.36, "RPBE": 0.95, "range": "0.63 eV, 48% of their mean size (0.26 eV without RPBE)", "signs": "agree"}, "rates": {"about": "By transition-state theory, at kT/h over the highest in free energy of the top and the two sides, with no tunnelling, diffusion or count of equivalent paths. Where two fragments meet, a constant is per site, and is to be multiplied by both coverages. The adsorbate's atoms vibrate harmonically on a rigid slab, with imaginary modes and those under 50 cm⁻¹ raised to that, which understates the entropy of what is loosely bound.", "°C": [200, 300, 400], "forward": {"rev-vdW-DF2_zero_point_change_to_the_top_eV": -0.09, "rev-vdW-DF2_prefactor_over_the_top_at_300_°C_per_s": "1.8e+13", "log10_rate_constant_per_s": {"rev-vdW-DF2": [-10.4, -6.2, -3.3], "r²SCAN+rVV10": [-13.5, -8.8, -5.5], "optB88-vdW": [-10.7, -6.5, -3.5], "RPBE": [-10.4, -6.2, -3.3], "range": [3.1, 2.6, 2.2], "range_without_RPBE": [3.1, 2.6, 2.2]}}, "backward": {"rev-vdW-DF2_zero_point_change_to_the_top_eV": -0.1, "rev-vdW-DF2_prefactor_over_the_top_at_300_°C_per_s": "9.7e+10", "log10_rate_constant_per_s": {"rev-vdW-DF2": [1.7, 3.2, 4.4], "r²SCAN+rVV10": [1.3, 2.9, 4.1], "optB88-vdW": [1.7, 3.3, 4.4], "RPBE": [-2.3, -0.1, 1.6], "range": [4.0, 3.4, 2.8], "range_without_RPBE": [0.4, 0.4, 0.3]}}}, "in_rev-vdW-DF2": {"apart": {"MoF5*": "Mo to 1 Mo and 2 Si; F to 1 Mo; F to 1 Si (×2)", "H*": "H to 2 Mo", "MoF4*": "Mo to 1 Mo and 2 Si; F to 1 Si; F to 1 Mo", "HF*": "no bond to the slab"}, "along_the_path": {"before": {"eV_against_the_top_on_the_structures_mesh": -0.81, "parting_Mo1–F4_Å": 1.88, "forming_F4–H7_Å": 2.75, "bonded": "Mo to 2 Mo; F to 1 Mo; F to 1 Si; H to 1 Si"}, "top": {"eV_against_the_top_on_the_structures_mesh": 0.0, "parting_Mo1–F4_Å": 2.1, "forming_F4–H7_Å": 1.25, "bonded": "Mo to 2 Mo; F to 1 Mo; F to 1 Si; H to 1 Si"}, "after": {"eV_against_the_top_on_the_structures_mesh": -0.68, "parting_Mo1–F4_Å": 2.92, "forming_F4–H7_Å": 0.94, "bonded": "Mo to 2 Mo; F to 1 Mo; F to 1 Si"}}, "at_the_top": {"bonds_to_the_slab_Å": {"Mo1–Mo(s)": [2.5, 2.97], "F5–Mo(s)": [2.17], "F6–Si(s)": [1.72], "H7–Si(s)": [1.78]}, "own_bonds_Å": {"Mo1–F2": 1.87, "Mo1–F3": 1.88, "Mo1–F4": 2.1, "Mo1–F5": 2.04, "Mo1–F6": 2.27, "F4–H7": 1.25}, "bader_charge_e": -1.29, "bader_charges_e": {"Mo1": 1.85, "F2": -0.59, "F3": -0.6, "F4": -0.63, "F5": -0.69, "F6": -0.86, "H7": 0.23}, "work_function_eV": {"clean": 4.92, "with_it": 5.68}, "d_band_centre_of_the_bonded_atoms_when_clean_eV": -0.32, "largest_move_of_a_slab_atom_Å": 0.18, "wavenumbers_cm-1": "1057i 48 77 95 122 126 180 183 202 256 268 294 321 364 405 465 487 601 628 771 784", "structure_Å": "Mo1 0.00 0.00 1.45; F2 0.73 -1.48 2.33; F3 -1.58 -0.26 2.43; F4 0.62 1.82 2.30; F5 1.99 0.25 1.08; F6 -1.38 1.71 0.89; H7 1.25 2.55 1.51; Mo(s) 1.52 1.02 -0.89; Mo(s) -0.41 -0.90 -0.85; Si(s) -1.34 1.83 -0.83; Si(s) 1.94 3.46 0.15"}}, "run_times": ["a search for a fragment's poses with the learned potential PET-MAD (60 atoms): 789 s on 16 vCPUs (AMD EPYC).", "a search for a step's saddles with the learned potential PET-MAD (61 atoms): 2,828 s on 16 vCPUs (Intel Xeon).", "rev-vdW-DF2 search for a saddle and its ends in our DFT code, with the learned potential PET-MAD choosing the steps, 2 runs (61 atoms): 1,243 to 1,915 s each on 16 vCPUs (AMD EPYC, Intel Xeon).", "rev-vdW-DF2 relaxation of a slab in our DFT code (54 atoms): 20 s on 16 vCPUs (AMD EPYC).", "rev-vdW-DF2 single point on a slab in our DFT code, with a search for lower electronic states, 3 runs (54 to 61 atoms): 14 to 286 s each on 16 vCPUs (AMD EPYC, Intel Xeon).", "r²SCAN+rVV10 single point on a slab in our DFT code, with a search for lower electronic states, 2 runs (54 to 61 atoms): 83 to 105 s each on 16 vCPUs (AMD EPYC, Intel Xeon).", "optB88-vdW single point on a slab in our DFT code, with a search for lower electronic states, 2 runs (54 to 61 atoms): 19 to 58 s each on 16 vCPUs (AMD EPYC, Intel Xeon).", "RPBE single point on a slab in our DFT code, with a search for lower electronic states, 2 runs (54 to 61 atoms): 16 to 73 s each on 16 vCPUs (AMD EPYC, Intel Xeon).", "searches for saddles and their ends with a learned potential, and not DFT (61 atoms): 6 s on one shared H100.", "rev-vdW-DF2 force constants of an adsorbate by finite differences in our DFT code, 2 runs (61 atoms): 183 to 635 s each on 16 vCPUs (AMD EPYC, Intel Xeon)."]}